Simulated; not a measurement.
{"formula": "InSb", "space_group": "F-43m", "property": "a dopant's or impurity's charge states, levels and formation energy", "of": {"defect": "Bi on Sb's site"}, "series": ["Guests on Sb's site in InSb (F-43m)", "Bi on Sb's site in different crystals"], "results": {"r²SCAN+rVV10": {"method": {"name": "r²SCAN+rVV10 supercell at one k-point, searched from several starting structures in PBEsol, corrected for its size, and set against HSE06's band edges, with the energies of the states that are stable or nearly so from a larger supercell of 128 atoms at four k-points", "program": "VASP 6.6.1 for the supercells and the alignment of the band edges, and our DFT code for the host's permittivities, gap in HSE06 and competing phases, with our own scripts for the search, the relaxations and the size correction", "known_error": "As it's run here, against 16 measured levels of s and p elements on a site (12 in Si or Ge), this method was 0.09 eV off on average, or 7% of the gap (34% at worst), where guessing mid-gap is 31% off. That passed our mark. It gave no value for 2 more. For impurities of all sorts it missed our pass mark in Ge, since it lacked over a fifth of the levels and it often mistook the change from one guest to another: 29 levels were 24% of the gap off on average, and mostly too high. The tests of the method as it's run here weren't blind: the calculation, and our rules for which values count, were refined after results on those cases had been seen, though nothing was fitted to them. Formation energies were checked only for 8 interstitial 3d metals in Si, and were 0.43 eV (16%) from measured ones on average, and mostly too low.", "formation_energies": "They are VASP's, all lowered by 0.03 eV, which is our DFT code's difference from it on single points at a charge of 0, each with its own elements. That is because VASP's PAW files here are lighter."}, "values": {"host_band_gap_in_HSE06_eV": 0.36, "stable_charges": [0], "transition_levels": [], "formation_energy_with_fermi_level_at_valence_band_top_eV": {"0": 0.03}, "formation_energy_with_fermi_level_in_mid_gap_eV": 0.03, "growth_for_these_energies": {"favours_the_defect": "most", "chemical_potentials_from_elements_at_0_K_eV": {"Bi": 0.0, "Sb": -0.33}, "in_equilibrium_with": ["solid InBi from the Materials Project"]}}, "bader_charges": {"method": "Bader's partition of r²SCAN+rVV10's density in our DFT code, on VASP's structures and spins, in units of e. They are usually much smaller than formal charges.", "by_the_cell's_charge": {"0": {"guest": -0.44, "atom_that_it_replaces": -0.53, "nearest_neighbours": [{"element": "In", "count": 4, "mean_charge": 0.51, "in_the_perfect_crystal": 0.53}]}}}, "second_code": {"method": "Our DFT code repeated the stable states in r²SCAN+rVV10 as single points on VASP's structures and spins, with its own PAW files and its own energies of the elements. It then searched each for a lower electronic state, with the spin free and the atoms held. The structures, the band edges, any change in a larger supercell and any hydrogen-like estimate are taken from the first calculation, so those aren't checked.", "formation_energy_from_the_elements_in_mid_gap": {"VASP_eV": 0.39, "dft_eV": 0.36, "difference_as_percent": -8.1}, "search_by_charge": {"0": "It found no state more than 0.05 eV lower."}}}, "HSE06": {"method": {"name": "HSE06 supercell at one k-point, with the atoms relaxed from where r²SCAN+rVV10 left them after a search in PBEsol, and corrected for its size, with r²SCAN+rVV10's changes of energy in a larger supercell of 128 atoms at four k-points", "program": "Our DFT code, after the semilocal runs in VASP 6.6.1, with our own scripts for the search, the relaxations and the size correction", "known_error": "As it's run here, against 18 measured levels of s and p elements on a site (13 in Si or Ge), this method was 0.08 eV off on average, or 9% of the gap (36% at worst), and mostly too high, where guessing mid-gap is 32% off. That passed our mark. For impurities of all sorts it missed our pass mark in Ge, since it lacked over a fifth of the levels and it often mistook the change from one guest to another: 30 levels were 24% of the gap off on average, and mostly too high. The tests of the method as it's run here weren't blind: the calculation, and our rules for which values count, were refined after results on those cases had been seen, though nothing was fitted to them."}, "values": {"host_band_gap_eV": 0.36, "stable_charges": [0], "transition_levels": []}, "second_code": {"method": "For a random sample, VASP repeated this study in HSE06 with its own PAW files, from the same structures of r²SCAN's, which it relaxed. It shares the host's gap, the step from the supercell's k-point to the valence-band top, the permittivity and r²SCAN's changes in a larger supercell. It tried only the spins that r²SCAN had, and made no search for a lower state.", "formation_energy_from_the_elements_in_mid_gap": {"dft_eV": 0.37, "VASP_eV": 0.41, "difference_as_percent": 11.1}, "result": "Neither code has a settled deep level."}}, "DD-RSH-CAM": {"method": {"name": "DD-RSH-CAM supercell at one k-point, with the atoms relaxed from where r²SCAN+rVV10 left them after a search in PBEsol, and corrected for its size, with r²SCAN+rVV10's changes of energy in a larger supercell of 128 atoms at four k-points", "program": "Our DFT code, after the semilocal runs in VASP 6.6.1, with our own scripts for the search, the relaxations and the size correction", "known_error": "As it's run here, against 16 measured levels of s and p elements on a site (13 in Si or Ge), this method was 0.10 eV off on average, or 10% of the gap (42% at worst), and mostly too high, where guessing mid-gap is 31% off. That passed our mark. It gave no value for 2 more. For impurities of all sorts it missed our pass mark in Ge, since it lacked over a fifth of the levels and it often mistook the change from one guest to another: 30 levels were 23% of the gap off on average, and mostly too high. The tests of the method as it's run here weren't blind: the calculation, and our rules for which values count, were refined after results on those cases had been seen, though nothing was fitted to them."}, "values": {"host_band_gap_eV": 0.44, "stable_charges": [0], "transition_levels": []}, "second_code": {"method": "For a random sample, VASP repeated this study in DD-RSH-CAM with its own PAW files, from the same structures of r²SCAN's, which it relaxed. It shares the host's gap, the step from the supercell's k-point to the valence-band top, the permittivity and r²SCAN's changes in a larger supercell. It tried only the spins that r²SCAN had, and made no search for a lower state.", "result": "Neither code has a settled deep level."}}}, "agreement": "The functionals r²SCAN+rVV10, HSE06 and DD-RSH-CAM agree that this defect stays neutral, with no donor or acceptor level. These results aren't independent: the hybrids start from r²SCAN+rVV10's structures and spins, or from each other's, and try no other charge, and r²SCAN+rVV10 takes HSE06's band edges.", "formation_energy_from_the_elements_in_mid_gap": {"about": "The guest comes from its element at 0 K, and any atom that it replaces returns to its own, so no compound limits their chemical potentials. The Fermi level is in the middle of HSE06's gap, and each method has its own lowest charge there. The elements have r²SCAN's structures and magnetic orders in each method, but for weak moments and moves worth under 0.05 eV, and any change that r²SCAN found in a larger supercell is added in each. Unless it's noted otherwise, the r²SCAN and rev-vdW-DF2 values are VASP's, shifted by our DFT code's difference from it on single points in r²SCAN. The HSE06 value comes from the same code and supercells as its levels, with no dispersion forces. The rev-vdW-DF2 value comes from single points in VASP on r²SCAN's structures and spins, at each charge within 0.5 eV of the lowest in r²SCAN. HSE06's and rev-vdW-DF2's formation energies haven't been checked against measurements.", "r²SCAN+rVV10": {"program": "VASP, shifted towards our DFT code", "charge": 0, "energy_eV": 0.36}, "HSE06": {"program": "our DFT code", "charge": 0, "energy_eV": 0.37, "by_charge_with_fermi_level_at_valence_band_top_eV": {"0": 0.37}}, "rev-vdW-DF2": {"program": "VASP, shifted towards our DFT code", "charge": 0, "energy_eV": 0.31}, "agreement": {"on_the_sign": "they agree", "spread_eV": 0.06, "spread_as_percent_of_the_mean_size": 17}}, "explaining_quantities": {"about": "These are for the first supercell, and the charges that came out stable, except those whose energy is only an estimate. Each functional relaxes from the last one's structure, and stops once it's predicted to gain under 8 meV more (16 in r²SCAN, after its first step), so distances may be a few hundredths of an Å off its own minimum, or still the last one's. One k-point can split bonds that should be equal, by as much as 6% for a soft centre in a narrow gap, and so a splitting of that size doesn't show a real distortion. A guest's move off its site may be false too. Orbitals are Kohn–Sham ones at the supercell's one k-point, which misses the band edges, and count from that functional's own valence-band top with no correction for the cell's charge, so they aren't transition levels. The nearest atoms needn't all be bonded.", "host_band_edges_on_r²SCAN+rVV10's_structure_with_the_mean_potentials_aligned": {"r²SCAN+rVV10": {"valence_band_top_eV": 0.0, "conduction_band_bottom_eV": 0.11}, "HSE06": {"valence_band_top_eV": -0.2, "conduction_band_bottom_eV": 0.16}}, "host_static_permittivity_in_HSE06_principal_values": [16.0, 16.0, 16.0], "r²SCAN+rVV10": {"moments_and_shares": "within VASP's atomic spheres", "nearest_atoms_of_the_replaced_atom_Å": {"In": [2.82, 2.82, 2.82, 2.82]}, "by_charge": {"0": {"no_atom_moved_in_this_functional": true, "nearest_atoms_Å": {"In": [2.87, 2.87, 2.87, 2.87]}, "guest_off_its_site_Å": 0.0, "largest_move_of_a_host_atom_Å": 0.05, "the_cell's_moment_μB": 0, "highest_filled_orbital": {"eV": -0.09, "percent_on_the_guest": 6}, "lowest_empty_orbital": {"eV": 1.2, "percent_on_the_guest": 2}}}}, "HSE06": {"moments_and_shares": "Hirshfeld's and Voronoi's, in our DFT code", "nearest_atoms_of_the_replaced_atom_Å": {"In": [2.82, 2.82, 2.82, 2.82]}, "by_charge": {"0": {"no_atom_moved_in_this_functional": true, "nearest_atoms_Å": {"In": [2.87, 2.87, 2.87, 2.87]}, "guest_off_its_site_Å": 0.0, "largest_move_of_a_host_atom_Å": 0.05, "the_cell's_moment_μB": 0, "highest_filled_orbital": {"eV": -0.15, "percent_on_the_guest": 4}, "lowest_empty_orbital": {"eV": 1.55, "percent_on_the_guest": 2}}}}, "DD-RSH-CAM": {"moments_and_shares": "Hirshfeld's and Voronoi's, in our DFT code", "nearest_atoms_of_the_replaced_atom_Å": {"In": [2.82, 2.82, 2.82, 2.82]}, "by_charge": {"0": {"no_atom_moved_in_this_functional": true, "nearest_atoms_Å": {"In": [2.87, 2.87, 2.87, 2.87]}, "guest_off_its_site_Å": 0.0, "largest_move_of_a_host_atom_Å": 0.05, "the_cell's_moment_μB": 0, "highest_filled_orbital": {"eV": -0.13, "percent_on_the_guest": 4}, "lowest_empty_orbital": {"eV": 1.56, "percent_on_the_guest": 2}}}}}, "structure": {"host": {"relaxed_in": "r²SCAN+rVV10", "relaxed_by": "our DFT code", "cell": {"a": 6.521}, "sites": [["In", "4a", 0, 0, 0], ["Sb", "4c", 0.25, 0.25, 0.25]], "starting_structure": "a measured one from the Crystallography Open Database"}, "defect_in_r²SCAN+rVV10": {"supercell_vectors_Å": [[9.781, 0.0, -9.781], [0.0, 9.781, -9.781], [9.781, 9.781, 0.0]], "the_16_nearest_atoms_from_the_guest_by_charge_Å": {"0": [["In", 1.65, 1.66, -1.65], ["In", -1.66, 1.66, 1.65], ["In", -1.66, -1.66, -1.66], ["In", 1.66, -1.66, 1.66], ["Sb", 3.26, 0.0, -3.27], ["Sb", 0.0, 3.27, 3.26], ["Sb", 3.26, -3.26, 0.0], ["Sb", -3.27, -3.26, 0.0], ["Sb", 0.0, -3.26, 3.27], ["Sb", -3.27, 0.01, -3.27], ["Sb", 3.27, 0.01, 3.27], ["Sb", 0.0, -3.27, -3.27], ["Sb", -3.27, 0.0, 3.27], ["Sb", 3.27, 3.27, 0.0], ["Sb", -0.01, 3.27, -3.27], ["Sb", -3.27, 3.27, -0.01]]}}}, "notes": {"on all the methods": ["Charges from +2 to −2 were calculated, in a supercell of 54 atoms whose images lie 13.8 Å apart. There, at one mean-value k-point, away from Γ, VASP relaxed 18 defect structures with PBEsol, and then, with r²SCAN+rVV10, the best at each charge that the defect held. A relaxation stops, often at its first step in the second functional, once it is predicted to gain under 4 meV more in the first or 8 meV in the second (16 after its first step), and that gain is counted. One that runs out of steps may have up to 50 meV left. The size correction (after Kumagai and Oba) uses a static permittivity of 16.0, from our DFT code's perturbation theory with HSE06. That permittivity may not be converged. Of the structures in PBEsol, 4 began from random distortions, at a charge of 0. Where PBEsol left other forms near the best there, the lowest few were relaxed in r²SCAN+rVV10 too. That stage found no clearly lower state that is counted.", "At a charge of 0, it has 4 In at 2.87 Å, where Sb had 4 In at 2.82 Å.", "Spin–orbit coupling is left out, and could move a level in the 6p shell of Bi by half an eV or more, though hardly one in its 6s shell.", "An electron that might trap itself beside it wasn't sought.", "Only the nearest neighbours are listed, so longer bonds may be left out.", "Every value leaves out spin–orbit coupling.", "The host was relaxed with its symmetry kept. On a coarser k-mesh that both codes took, VASP's gap with the supercell's PAW files differs from our DFT code's in HSE06 by +0.021 eV (+5.8%), and in DD-RSH-CAM by +0.098 eV (+22.5%). The conduction-band bottom is set by our DFT code's gap, so depths below it from VASP's cells would change by as much against VASP's own.", "DD-RSH-CAM's share of exact exchange comes from the electronic permittivity in HSE06, since r²SCAN nearly closes the gap, and wasn't made self-consistent. Fitted to the screening in the random-phase approximation on r²SCAN's bands, its inverse range is 1.12 Å⁻¹.", "Spin–orbit coupling closes the host's gap in r²SCAN, or nearly does, and may invert its bands, so that gap's change may understate how far the edges move.", "The search can still miss a lower structure. In 91 settled defects of a random sample, twelve further random starting structures at each charge that they held lowered the least energy at some Fermi level by over 0.1 eV in 11, in r²SCAN's first supercell. The median of those falls was 0.4 eV (17% of the gap), and the largest 1.9 eV. Counting unstable charges too, 27 of 424 states fell by over 0.1 eV. This record's values include no such further random structures.", "To scale any error here, 0.1 eV is 28% of this crystal's gap in HSE06. The tests and other runs of ours that the methods' notes cite mostly used earlier builds of the programs."], "on r²SCAN+rVV10": ["Aligned by the mean electrostatic potential, HSE06's valence-band top lies 0.20 eV below r²SCAN+rVV10's, and its conduction-band bottom 0.05 eV above r²SCAN+rVV10's, whose gap is 0.11 eV with the supercell's settings. Spin–orbit coupling is left out, and may narrow that gap by up to a few tenths of an eV. Unless it is said below, a deep level stays put while those edges move, so its depth changes by that edge's shift.", "With r²SCAN+rVV10, VASP also relaxed the states that are stable or nearly so in a larger supercell, of 128 atoms whose images lie 18.4 Å apart, and corrected them likewise. That changed their energies by 0.00 eV at 0. In that cell they and the perfect crystal were last relaxed with four k-points in place of one, which by itself changed their energies by up to 0.01 eV. The results include those changes, while the structures are the first cell's. Any other charge takes the change of the nearest one that was repeated. Counting from the valence-band top, the first cell alone gave no level in the gap.", "The defect is neutral at every Fermi level, with no level in the gap.", "The chemical potentials rest on energies at 0 K in r²SCAN+rVV10, by our DFT code, of the elements, the host and any competing phases, each relaxed within its symmetry and searched for lower magnetic states in small cells. Those phases were picked from lists of known and predicted crystals by earlier calculations and learned potentials' estimates, so one may have been missed. Unmeasured cells that seem to be only the host with a little of the guest weren't counted.", "The formation energy depends only on the difference between the two chemical potentials, and other pairs may give the same."], "on HSE06": ["Our DFT code then relaxed the perfect cell and one of the defect's structures in HSE06, on the same lattice but without dispersion forces. The perfect cell's atoms hardly moved. The valence-band top is the perfect cell's highest level, moved by HSE06's step from its k-point to the true top, and the gap of 0.4 eV is HSE06's by our DFT code. Spin–orbit coupling is left out, and may narrow that gap by up to a few tenths of an eV.", "At each structure's end our DFT code searched for a lower electronic state, with the net spin free. The atoms were held in that search, so it can miss a state that is lower only once they have moved. For the states that count it found none more than 0.03 eV lower.", "With r²SCAN+rVV10, VASP also relaxed the states that are stable or nearly so in a larger supercell, of 128 atoms whose images lie 18.4 Å apart, and corrected them likewise. That changed their energies by 0.00 eV at 0. In that cell they and the perfect crystal were last relaxed with four k-points in place of one, which by itself changed their energies by up to 0.01 eV. HSE06 wasn't run in that cell, and its energies at those charges are given the same changes. Any other charge takes the change of the nearest one that was repeated.", "The defect is neutral at every Fermi level, with no level found in the gap. No positive state was found to be stable in the gap. No negative state was found to be stable in the gap.", "Counting from the valence-band top, the study from r²SCAN+rVV10's energies, in the same gap, has no level in the gap.", "The defect's own relaxation in HSE06 gained 0.00 eV at 0."], "on DD-RSH-CAM": ["Our DFT code then relaxed the perfect cell and one of the defect's structures in DD-RSH-CAM, on the same lattice but without dispersion forces. The perfect cell's atoms hardly moved. The valence-band top is the perfect cell's highest level, moved by DD-RSH-CAM's step from its k-point to the true top, and the gap of 0.4 eV is DD-RSH-CAM's by our DFT code. Spin–orbit coupling is left out, and may narrow that gap by up to a few tenths of an eV. DD-RSH-CAM's share of exact exchange falls from 100% at short range to 7% at long range, which is the inverse of the crystal's electronic permittivity, and is half way between at 0.4 Å.", "At each structure's end our DFT code searched for a lower electronic state, with the net spin free. The atoms were held in that search, so it can miss a state that is lower only once they have moved. For the states that count it found none more than 0.03 eV lower.", "With r²SCAN+rVV10, VASP also relaxed the states that are stable or nearly so in a larger supercell, of 128 atoms whose images lie 18.4 Å apart, and corrected them likewise. That changed their energies by 0.00 eV at 0. In that cell they and the perfect crystal were last relaxed with four k-points in place of one, which by itself changed their energies by up to 0.01 eV. DD-RSH-CAM wasn't run in that cell, and its energies at those charges are given the same changes. Any other charge takes the change of the nearest one that was repeated.", "The defect is neutral at every Fermi level, with no level found in the gap. No positive state was found to be stable in the gap. No negative state was found to be stable in the gap.", "Counting from the valence-band top, the study from r²SCAN+rVV10's energies, in HSE06's gap of 0.4 eV, has no level in the gap.", "The defect's own relaxation in DD-RSH-CAM gained 0.00 eV at 0."]}, "run_times": ["HSE06 single point, with a search for lower states, in our DFT code (54 atoms): 195 s on 8 vCPUs (AMD EPYC).", "HSE06 relaxation, with a search for lower states, in our DFT code, 2 runs (54 atoms): 96 to 721 s each on 8 vCPUs (AMD EPYC, Intel Xeon).", "HSE06 band edges of the host in our DFT code (2 atoms): 6 s on 16 vCPUs (AMD EPYC).", "DD-RSH-CAM single point, with a search for lower states, in our DFT code (54 atoms): 255 s on 8 vCPUs (AMD EPYC).", "DD-RSH-CAM relaxation, with a search for lower states, in our DFT code, 2 runs (54 atoms): 141 to 725 s each on 8 vCPUs (AMD EPYC, Intel Xeon).", "DD-RSH-CAM band edges of the host in our DFT code (2 atoms): 6 s on 16 vCPUs (AMD EPYC).", "HSE06 single point of a reference in our DFT code, 2 runs (2 atoms): 16 to 18 s each on 8 vCPUs (AMD EPYC).", "r²SCAN+rVV10 single point, with a search for lower states, in our DFT code, 2 runs (54 atoms): 46 to 50 s each on 8 vCPUs (AMD EPYC).", "r²SCAN+rVV10 single point of a reference in our DFT code, 2 runs (2 atoms): 5 to 13 s each on 8 vCPUs (Intel Xeon)."]}